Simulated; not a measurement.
{"material": "amorphous SiO₂/largely crystalline HfO₂ with an oxide layer of 50% Lu and 50% Sc", "family": "dipole layers between amorphous silica and largely crystalline hafnia", "design": {"dopant": "Sc", "codopant": "Lu", "share": 50}, "added_cations_1e14_per_cm2": {"Lu": 3.63, "Sc": 3.63}, "method": "Learned potentials made this structure. NEP89 quenched the two films, and PET-MAD relaxed them, and then, with every mass set to 25 u, melted the middle of the stack at 5000 K, held it at 3200 K for 4.5 ps, cooled it to 1400 K in 9 ps and then to 100 K, and relaxed it. r²SCAN at 500 eV (PAW, Γ point, dipole correction) then relaxed it for up to 12 steps, towards 0.12 eV/Å. Atoms tagged 0 stayed where the potentials put them, and those tagged 2 moved as one body. The undoped stacks' and crystalline oxides' values were calculated beforehand in the DFT code, with the same PAW files. A threshold shift is the vacuum step of a blank, which is the same stack with a layer of HfO₂, less this stack's.", "check_against_measurements": "This method missed its check: for six elements, differences between mean shifts were 0.32 V off, where 0.25 was allowed and predicting no change gives 0.44. That supports a large change's direction, and not its size. The other quantities are unchecked. No measured shift was compared for Lu. Measured with Sc alone, in other stacks: −0.05 V for a whole film of its oxide, with fixed charge taken out (Adachi et al., ECS Transactions 11(4), 157, 2007).", "limits": "There is no silicon channel, gate metal or fixed charge, and the layer was put at the interface by hand. The potentials have no explicit long-range electrostatics. PET-MAD's energies favour large dipoles more than r²SCAN's do, so it probably exaggerates differences between layers. The slab's free faces can set its gap. The melt's height is fixed by an assumed volume for each oxide, which the added thickness mostly repeats.", "note": "This is one small glass. Its step scatters from glass to glass by 0.6 to 1.2 V, depending on the layer, so only the mean of many is a prediction. A state's shares are as the DFT code divides it among the atoms, and another division would give other shares.", "zero_of_the_shifts": "The blank only adds HfO₂ to HfO₂, which should shift nothing, yet its vacuum step lies 0.26 ± 0.05 V from that of the stack with no layer, for an unknown cause. So the zero of these shifts is unsure by about that much, and those from the blank were mostly more negative than the measured ones. This layer's mean shift is negative from the blank and positive from the stack with no layer, so the calculation doesn't show which way it moves a threshold.", "threshold_shift_of_all_cells_V": {"mean": -0.151, "standard_error": 0.079, "cells": 128, "mean_from_the_stack_with_no_layer": 0.113}, "r2SCAN": {"vacuum_step_hafnia_less_silica_eV": -2.244, "slab_gap_eV": 3.336, "highest_filled_state_shares": {"O": 0.93, "Si": 0.02, "Hf": 0.0, "Sc": 0.02, "Lu": 0.03}, "lowest_empty_state_shares": {"O": 0.39, "Si": 0.0, "Hf": 0.61, "Sc": 0.0, "Lu": 0.0}, "threshold_shift_V": 0.848, "largest_force_left_eV_per_angstrom": 0.034, "dopants": {"Lu": {"effective_coordination_number": 4.89, "oxygen_bond_angstrom": 2.191, "share_of_its_oxygens_on_Si": 0.29, "share_of_its_oxygens_on_Hf": 0.65}, "Sc": {"effective_coordination_number": 5.0, "oxygen_bond_angstrom": 2.085, "share_of_its_oxygens_on_Si": 0.47, "share_of_its_oxygens_on_Hf": 0.47}}, "Si_O_Si_bridges": 41, "oxygens_on_one_Si": 15, "O_O_bonds": 0}, "structure_from_the_learned_potentials": {"cell_angstrom": [10.5, 10.5, 29.0], "elements": "O O Si O Si O O O O O Si Si O O O O O O O Si O O Si O O O O O Si O O O O Si O Si O Si O O Si O O O Si O O O Si O Si Si Si Si Si O O O O O O O O O Si Si Si Si O Si O Si O O O Hf O O O O O O O Hf Hf O O O O O Hf Hf O O O O O O Hf Hf O O Hf O Hf O O Hf Hf O Hf Hf O O Hf O Hf O O Hf O O O O O O Hf O Hf O O Hf O O O Hf O Hf Hf O O Hf Hf O O O Sc Sc Lu Lu Lu O Sc Lu O O O Sc O O O O O O", "tags": "11101100100001111100010011001010101110101001101101000000001100000111111121221212111222211121221111211111122112211222122221212222112211121122211211111111111111111111", "positions_angstrom": [[4.774, 2.451, 12.731], [10.065, 4.003, 8.986], [1.172, 0.644, 9.29], [2.556, 7.418, 8.765], [5.499, 0.977, 12.999], [8.174, 2.599, 16.519], [2.048, 0.667, 7.938], [3.734, 3.728, 6.005], [1.435, 9.611, 9.88], [0.396, 8.59, 7.721], [4.088, 7.032, 8.415], [5.14, 9.681, 6.886], [4.251, 5.845, 7.327], [1.112, 2.076, 13.244], [2.449, 10.419, 12.649], [9.064, 2.37, 10.703], [0.319, 7.323, 10.08], [0.415, 6.808, 12.51], [7.866, 5.01, 7.616], [4.957, 4.532, 6.689], [5.914, 10.472, 8.087], [8.024, 0.064, 9.655], [1.022, 4.642, 8.578], [4.654, 8.32, 7.625], [5.153, 10.411, 11.756], [6.316, 8.724, 10.126], [7.579, 8.41, 7.916], [7.849, 2.363, 8.355], [9.191, 1.826, 15.496], [9.134, 9.117, 5.844], [7.118, 1.07, 12.932], [1.551, 3.405, 7.666], [7.587, 4.323, 9.959], [1.189, 8.236, 9.069], [4.911, 0.282, 14.33], [0.8, 6.064, 11.078], [7.059, 8.734, 12.705], [7.139, 3.821, 8.435], [4.808, 7.732, 12.091], [9.204, 5.132, 5.473], [5.448, 4.894, 16.018], [6.347, 9.361, 5.81], [3.873, 10.435, 6.213], [1.688, 5.101, 9.954], [5.817, 8.947, 11.657], [7.524, 7.031, 5.729], [4.528, 5.083, 12.145], [10.189, 0.976, 8.751], [2.306, 0.413, 6.355], [1.501, 1.491, 10.633], [7.704, 5.474, 6.067], [7.001, 9.549, 8.911], [0.225, 5.644, 5.86], [2.143, 3.384, 6.125], [7.676, 8.526, 6.291], [5.615, 3.677, 7.906], [6.231, 4.824, 5.66], [2.024, 1.841, 5.621], [4.643, 6.46, 9.829], [8.735, 0.402, 14.968], [0.423, 7.21, 5.404], [0.58, 5.734, 7.454], [1.295, 9.807, 5.689], [1.266, 4.502, 5.296], [0.193, 8.676, 6.129], [4.088, 6.444, 11.375], [9.171, 3.989, 10.334], [8.777, 1.476, 9.365], [9.992, 4.968, 11.311], [4.403, 3.923, 13.315], [2.501, 6.805, 11.502], [1.247, 0.904, 12.166], [9.158, 6.953, 21.87], [8.796, 5.882, 14.307], [7.409, 9.705, 23.643], [5.661, 8.416, 23.264], [3.897, 0.417, 20.11], [2.163, 4.433, 21.68], [0.159, 7.592, 16.361], [3.913, 2.023, 23.702], [9.453, 7.741, 18.748], [10.445, 10.363, 12.191], [7.47, 5.722, 19.983], [9.165, 3.174, 23.268], [0.41, 0.589, 22.169], [5.667, 4.424, 21.683], [0.414, 2.023, 23.697], [3.874, 5.689, 20.101], [0.403, 0.028, 19.937], [7.144, 3.329, 19.287], [9.159, 8.417, 23.262], [8.972, 9.471, 19.611], [3.906, 9.707, 23.638], [7.41, 7.265, 23.69], [0.154, 1.586, 16.226], [1.571, 8.495, 14.212], [4.209, 8.586, 19.086], [5.588, 6.35, 18.284], [7.41, 5.834, 22.163], [8.936, 4.576, 15.728], [7.488, 0.43, 20.058], [2.342, 5.591, 17.867], [5.618, 9.944, 19.52], [1.739, 2.88, 18.384], [2.404, 9.556, 19.536], [3.908, 7.267, 23.689], [3.91, 4.462, 23.635], [2.371, 4.41, 19.543], [0.495, 1.352, 18.226], [0.406, 9.708, 23.634], [3.909, 5.836, 22.163], [7.499, 6.886, 18.059], [7.124, 8.561, 19.196], [7.415, 2.021, 23.704], [3.911, 0.589, 22.176], [0.412, 4.464, 23.631], [3.734, 7.225, 17.54], [5.664, 9.675, 21.685], [2.161, 6.955, 21.866], [5.665, 3.171, 23.27], [2.163, 1.703, 21.881], [1.738, 7.903, 18.674], [5.66, 6.949, 21.873], [2.217, 0.281, 17.993], [2.158, 9.679, 21.68], [9.163, 4.428, 21.68], [2.164, 3.175, 23.266], [5.664, 1.7, 21.888], [1.481, 3.091, 14.868], [9.096, 5.338, 17.782], [9.161, 1.704, 21.884], [7.412, 0.586, 22.177], [0.387, 5.304, 19.862], [5.726, 0.815, 18.047], [7.015, 5.46, 16.207], [2.16, 8.419, 23.259], [5.113, 3.851, 17.244], [5.521, 4.593, 19.392], [0.41, 5.838, 22.158], [7.415, 4.461, 23.638], [9.155, 9.678, 21.683], [8.975, 4.303, 19.6], [0.496, 6.498, 17.928], [0.411, 7.268, 23.686], [9.557, 2.508, 19.052], [7.576, 8.082, 16.426], [0.177, 6.944, 14.427], [1.473, 8.632, 12.313], [3.823, 1.968, 17.689], [7.324, 7.346, 14.415], [3.037, 10.143, 14.904], [9.136, 0.083, 17.924], [7.579, 1.679, 18.309], [9.329, 9.205, 16.193], [3.556, 8.719, 16.374], [0.457, 4.898, 15.747], [4.038, 3.22, 19.49], [8.532, 10.214, 13.022], [2.78, 1.852, 15.751], [4.488, 6.177, 15.942], [9.131, 8.462, 14.213], [5.488, 4.218, 14.522], [9.552, 3.05, 14.509], [2.913, 4.074, 13.949]]}, "structure_after_r2SCAN": {"cell_angstrom": [10.5, 10.5, 29.0], "elements": "O O Si O Si O O O O O Si Si O O O O O O O Si O O Si O O O O O Si O O O O Si O Si O Si O O Si O O O Si O O O Si O Si Si Si Si Si O O O O O O O O O Si Si Si Si O Si O Si O O O Hf O O O O O O O Hf Hf O O O O O Hf Hf O O O O O O Hf Hf O O Hf O Hf O O Hf Hf O Hf Hf O O Hf O Hf O O Hf O O O O O O Hf O Hf O O Hf O O O Hf O Hf Hf O O Hf Hf O O O Sc Sc Lu Lu Lu O Sc Lu O O O Sc O O O O O O", "tags": "11101100100001111100010011001010101110101001101101000000001100000111111121221212111222211121221111211111122112211222122221212222112211121122211211111111111111111111", "positions_angstrom": [[4.714, 2.615, 12.716], [10.066, 4.005, 8.994], [1.161, 0.657, 9.276], [2.556, 7.418, 8.765], [5.449, 1.14, 12.933], [8.036, 2.878, 16.374], [2.048, 0.667, 7.938], [3.734, 3.728, 6.005], [1.431, 9.622, 9.886], [0.396, 8.59, 7.721], [4.088, 7.032, 8.415], [5.14, 9.681, 6.886], [4.251, 5.845, 7.327], [1.041, 2.182, 13.227], [2.425, 10.563, 12.585], [9.065, 2.377, 10.706], [0.288, 7.33, 10.047], [0.395, 6.908, 12.482], [7.866, 5.01, 7.616], [4.957, 4.532, 6.689], [5.914, 10.472, 8.087], [8.014, 0.066, 9.68], [1.022, 4.642, 8.578], [4.654, 8.32, 7.625], [5.117, 10.593, 11.666], [6.255, 8.766, 10.108], [7.579, 8.41, 7.916], [7.849, 2.363, 8.355], [9.104, 2.141, 15.369], [9.134, 9.117, 5.844], [7.061, 1.258, 12.89], [1.551, 3.405, 7.666], [7.587, 4.326, 9.958], [1.189, 8.236, 9.069], [4.848, 0.423, 14.25], [0.776, 6.103, 11.068], [6.999, 8.96, 12.637], [7.139, 3.821, 8.435], [4.734, 7.909, 12.066], [9.204, 5.132, 5.473], [5.329, 5.179, 15.975], [6.347, 9.361, 5.81], [3.873, 10.435, 6.213], [1.672, 5.12, 9.962], [5.749, 9.112, 11.602], [7.524, 7.031, 5.729], [4.566, 5.245, 12.148], [10.171, 0.962, 8.743], [2.306, 0.413, 6.355], [1.48, 1.567, 10.579], [7.704, 5.474, 6.067], [7.001, 9.549, 8.911], [0.225, 5.644, 5.86], [2.143, 3.384, 6.125], [7.676, 8.526, 6.291], [5.615, 3.677, 7.906], [6.231, 4.824, 5.66], [2.024, 1.841, 5.621], [4.66, 6.516, 9.836], [8.785, 0.681, 14.853], [0.423, 7.21, 5.404], [0.58, 5.734, 7.454], [1.295, 9.807, 5.689], [1.266, 4.502, 5.296], [0.193, 8.676, 6.129], [4.076, 6.57, 11.363], [9.17, 4.003, 10.337], [8.769, 1.478, 9.368], [9.984, 4.994, 11.32], [4.34, 4.088, 13.286], [2.482, 6.875, 11.472], [1.203, 1.03, 12.121], [9.011, 7.339, 21.782], [8.672, 6.163, 14.247], [7.262, 10.092, 23.556], [5.514, 8.803, 23.176], [3.752, 0.802, 20.013], [2.016, 4.819, 21.592], [0.088, 7.935, 16.282], [3.766, 2.409, 23.614], [9.308, 8.16, 18.602], [10.423, 10.479, 12.129], [7.34, 6.103, 19.909], [9.018, 3.56, 23.18], [0.263, 0.975, 22.082], [5.52, 4.811, 21.595], [0.267, 2.409, 23.609], [3.725, 6.082, 20.012], [0.249, 0.414, 19.866], [7.013, 3.708, 19.207], [9.012, 8.804, 23.174], [8.821, 9.866, 19.516], [3.759, 10.093, 23.55], [7.263, 7.651, 23.602], [0.05, 2.014, 16.17], [1.512, 8.687, 14.133], [4.065, 8.96, 19.002], [5.456, 6.72, 18.221], [7.263, 6.22, 22.076], [8.826, 4.866, 15.649], [7.343, 0.819, 19.97], [2.188, 5.929, 17.784], [5.476, 10.305, 19.433], [1.611, 3.215, 18.374], [2.263, 9.911, 19.448], [3.761, 7.653, 23.602], [3.764, 4.848, 23.548], [2.225, 4.788, 19.472], [0.35, 1.72, 18.152], [0.259, 10.094, 23.546], [3.762, 6.222, 22.076], [7.361, 7.245, 17.984], [6.985, 8.937, 19.114], [7.268, 2.407, 23.617], [3.764, 0.975, 22.088], [0.265, 4.85, 23.543], [3.604, 7.537, 17.481], [5.517, 10.062, 21.597], [2.014, 7.341, 21.778], [5.518, 3.557, 23.182], [2.016, 2.089, 21.794], [1.595, 8.244, 18.641], [5.513, 7.335, 21.786], [2.053, 0.614, 17.905], [2.011, 10.065, 21.592], [9.016, 4.814, 21.592], [2.017, 3.561, 23.178], [5.517, 2.086, 21.801], [1.376, 3.346, 14.771], [8.974, 5.7, 17.706], [9.014, 2.09, 21.796], [7.265, 0.972, 22.089], [0.242, 5.696, 19.806], [5.588, 1.172, 17.968], [6.888, 5.748, 16.162], [2.013, 8.805, 23.171], [4.996, 4.178, 17.238], [5.381, 4.953, 19.311], [0.263, 6.224, 22.07], [7.268, 4.848, 23.55], [9.008, 10.064, 21.596], [8.838, 4.678, 19.516], [0.358, 6.861, 17.859], [0.264, 7.654, 23.598], [9.406, 2.89, 18.952], [7.413, 8.4, 16.343], [0.082, 7.204, 14.369], [1.486, 8.742, 12.229], [3.674, 2.297, 17.681], [7.202, 7.616, 14.338], [2.927, 10.418, 14.818], [8.99, 0.463, 17.826], [7.43, 2.06, 18.195], [9.19, 9.489, 16.146], [3.424, 9.02, 16.324], [0.33, 5.204, 15.662], [3.893, 3.606, 19.458], [8.5, 10.42, 12.93], [2.685, 2.162, 15.7], [4.347, 6.445, 15.89], [9.032, 8.717, 14.165], [5.36, 4.396, 14.542], [9.449, 3.366, 14.378], [2.814, 4.272, 13.815]]}, "run_times": ["melt and quench of 2 cells with the learned potential PET-MAD, 64 runs (164 atoms): 2,068 to 5,318 s each on 4 vCPUs (AMD EPYC, Intel Xeon).", "r²SCAN relaxation, 128 runs (164 atoms): 130 to 958 s each on 16 vCPUs (AMD EPYC, Intel Xeon).", "HSE06 single point, 4 runs (164 atoms): 495 to 709 s each on 16 vCPUs (AMD EPYC)."]}